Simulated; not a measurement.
{"formula": "CoMnAlO4", "space_group": "P4_122", "property": "electric field gradients and quadrupole couplings", "method": {"name": "r²SCAN+U (U = 2.3 eV on Co and 1.7 eV on Mn)", "program": "dft", "known_error": "In our tests on 74 crystals, none a known magnet or with a U, 83 quadrupole couplings lay typically 10% from the measured ones, but small ones can be far off, and in four salts with nearly degenerate d orbitals Fe's Mössbauer splittings were mostly 1.6 to 3 times too large."}, "notes": ["The gradients are for atoms at rest. Vzz is the tensor's principal value of largest size. A coupling is the size of eQVzz/h, for the isotope's tabulated quadrupole moment Q (Stone, IAEA, INDC(NDS)-0833, 2021). A site's number counts its element's sites in the structure's order.", "The remaining notes are on the crystal's structure and ground state.", "In our tests on oxides, the gap in r²SCAN with a U missed measured ones by 0.5 eV on average, and was about as often too wide as too narrow.", "r²SCAN+U can choose the wrong magnetic order, or give one to a crystal that really has none."], "structure": {"cell": {"a": 5.792, "c": 8.208}, "sites": [["Co", "4a", 0, 0.2539, 0], ["Mn", "4c", 0.2453, 0.2453, 0.375], ["Al", "4b", 0.5, 0.2532, 0], ["O", "8d", 0.0365, 0.2535, 0.7654], ["O", "8d", 0.254, 0.4727, 0.9829]], "relaxed_in": "r²SCAN+U (U = 2.3 eV on Co and 1.7 eV on Mn)", "starting_structure": "a calculated one from the Open Quantum Materials Database"}, "values": {"sites": {"Co": {"Vzz_1e21_V_per_m2": -1.62, "asymmetry": 0.56, "isotope": "59Co", "quadrupole_coupling_size_MHz": 16.5, "highest_NQR_line_MHz": 3.42}, "Mn": {"Vzz_1e21_V_per_m2": 0.3, "asymmetry": 0.55, "isotope": "55Mn", "quadrupole_coupling_size_MHz": 2.37, "highest_NQR_line_MHz": 0.675}, "Al": {"Vzz_1e21_V_per_m2": -1.21, "asymmetry": 0.07, "isotope": "27Al", "quadrupole_coupling_size_MHz": 4.29, "highest_NQR_line_MHz": 1.29}, "O1": {"Vzz_1e21_V_per_m2": -4.43, "asymmetry": 0.47, "isotope": "17O", "quadrupole_coupling_size_MHz": 2.74, "highest_NQR_line_MHz": 0.792}, "O2": {"Vzz_1e21_V_per_m2": 4.24, "asymmetry": 0.16, "isotope": "17O", "quadrupole_coupling_size_MHz": 2.62, "highest_NQR_line_MHz": 0.783}}}, "ground_state": {"method": "r²SCAN+U", "program": "dft", "energy_above_hull_meV_per_atom": 68, "magnetic_order": "antiferromagnetic"}, "notes_on_the_results": {"notes": ["Among the atoms of Al, Vzz lies along 4 different directions.", "By Löwdin's projections, Al's p orbital along the axis of Vzz holds 0.45 electrons, and the two across it 0.44 each on average. These counts move charge from anions to cations, so they compare only between sites with like neighbours, and to about 0.03 electron. In our tests an imbalance of under 0.2 electron followed the gradient poorly.", "The gradients are those of the magnetic state, whose order, uneven filling of the orbitals or slight distortion can give a site a gradient or an asymmetry that the structure's symmetry forbids. Where it makes a site's atoms differ, the largest is given. Vzz runs from −1.62 to +1.21 at Co, from −4.43 to −4.18 at O1 and from +4.09 to +4.24 at O2. An NQR line leaves out the hyperfine field of that order, which would split it."]}, "run_times": {"this_property": ["r²SCAN+U single point with electric field gradients (56 atoms, 96 k-points, spin-polarised): 12 min on 16 vCPUs (AMD EPYC).", "r²SCAN+U single point (56 atoms, 96 k-points, spin-polarised): 14 min on 16 vCPUs (AMD EPYC).", "Together these used 6.9 vCPU-hours."]}}